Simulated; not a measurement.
{"formula": "Rb4CeAc3O8", "space_group": "R-3m", "property": "effective masses", "method": {"name": "r²SCAN+U without spin–orbit coupling or phonons, as the bare bands' conductivity masses, averaged over each edge's carriers at 300 K", "program": "The DFT code and BoltzTraP2 26.3.1"}, "notes": ["A carrier's mass is the harmonic mean over directions.", "The distance to the next band is the least at one k-point, among the states within 0.1 eV of the edge.", "A density-of-states mass is that of one band with both spins which would hold as many carriers.", "Spin–orbit coupling on its heavy atoms can change the masses markedly.", "The moments are held in their order, which a real crystal may have lost at 300 K. Another order, even of nearly the same energy, can halve or double a heavy mass.", "Values are capped at 50 mₑ. A heavier mass is only rough, and the interpolation's noise can make it far too light.", "The calculated cell is nearly 4 copies of a smaller one. That folds the bands, so the next band can be the same one, brought from another wavevector.", "These masses can depend strongly on the U, and with the same U two codes differed by a quarter in one of our tests. Real carriers in such a crystal may hop as small polarons, which are left out.", "The remaining notes are on the crystal's structure and ground state.", "In our tests on UO₂, CeO₂ and CeF₃, the gap in r²SCAN+U was about 1 to 3 eV too narrow (against the measured gaps in Chen and Kaltsoyannis, J. Phys. Chem. C 126, 11426, 2022; Lukens et al., Chemical Science, 2023; and Itoh et al., Journal of Luminescence, 2009).", "r²SCAN+U can choose the wrong magnetic order, or give one to a crystal that really has none."], "caution": "Some of these results are doubtful; see the notes after them.", "structure": {"cell": {"a": 7.656, "c": 19.705}, "sites": [["Rb", "3a", 0, 0, 0], ["Rb", "9e", 0.5, 0, 0], ["Ce", "3b", 0, 0, 0.5], ["Ac", "9d", 0.5, 0, 0.5], ["O", "6c", 0, 0, 0.2292], ["O", "18h", 0.162, 0.838, 0.5615]], "relaxed_in": "r²SCAN+U (U = 1 eV on Ce)", "starting_structure": "a calculated one from the Alexandria database"}, "values": {"electron_mass_mₑ": 0.49, "electron_masses_by_direction_mₑ": {"in the ab plane": 0.48, "along c": 0.53}, "electron_density_of_states_mass_mₑ": 0.42, "effective_density_of_conduction_states_at_300_K_per_cm3": 6.9e+18, "distance_to_the_next_conduction_band_of_its_spin_eV": 0.06, "distance_to_the_conduction_bottom_of_the_other_spin_eV": 0.01, "hole_mass_mₑ": "over 50", "hole_masses_by_direction_mₑ": {"in the ab plane": "over 50", "along c": "over 50"}, "hole_density_of_states_mass_mₑ": 15, "effective_density_of_valence_states_at_300_K_per_cm3": 1.5e+21, "distance_to_the_next_valence_band_of_its_spin_eV": 2.42, "distance_to_the_valence_top_of_the_other_spin_eV": 2.43}, "ground_state": {"method": "r²SCAN+U", "program": "dft", "energy_above_hull_meV_per_atom": 7, "magnetic_order": "ferromagnetic", "kind_of_order_is_decided_in_this_method": false}, "notes_on_the_results": {"notes": ["Holes: 420 mₑ in the ab plane and 160 along c, with a harmonic mean of 270. Their density-of-states mass, that of one band with both spins which would hold as many carriers as all their valleys do, is 15.0 mₑ. At the edge's own wavevector, the next band of its spin lies 2.42 eV lower. Among the states within 0.1 eV of the edge, that vertical distance is no smaller. The other spin's edge lies about 2.43 eV lower.", "The gap of these bands, 1.10 eV, is well under HSE06's, 2.45, so their edges may be other states than the real ones, or have other shapes.", "The conduction band may be cerium's 4f, which r²SCAN misplaces.", "The remaining notes are on the crystal's structure and ground state.", "The magnetic order is undecided, since the lowest states are too close to rank with confidence. The spins lie 7.7 Å or more apart and hardly couple, so they would be paramagnetic at all but the lowest temperatures."], "on_the_method": {"known_error": "We have no test on magnets or on bands as narrow as its holes', whose masses depend strongly on the functional and the U, and whose real carriers often hop as small polarons."}}, "run_times": {"this_property": ["r²SCAN+U single point with band energies, 5 runs (16 atoms, 128 k-points, spin-polarised): from 33 s (bands at 44 k-points) to 2.5 min (bands at 320 k-points) on 16 vCPUs (Intel Xeon), summing to 6.2 min.", "BoltzTraP2, band interpolation and Boltzmann transport (16 atoms, 9 bands, 106 irreducible k-points): 3 s on 4 vCPUs (Intel Xeon).", "Together these used 1.7 vCPU-hours."]}}